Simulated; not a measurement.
{"formula": "Cs2Li2PuO6", "space_group": "R-3m", "property": "spin–orbit splittings at the band edges", "method": {"name": "r²SCAN with spin–orbit coupling", "program": "dft", "known_error": "In our tests on 11 semiconductors with no atom heavier than tellurium, r²SCAN's split-off energies were typically 5% under the measured ones (in Carrier and Wei, arXiv:cond-mat/0403409), while its gaps are usually too narrow, and its spin splittings have had only one test against measurement (Sakano et al., arXiv:1205.3005)."}, "notes": ["The bands, and so the gap, were made self-consistent with spin–orbit coupling, with no atom moved.", "The crystal has an inversion, which with time reversal keeps every level twofold, so no band's spins are split.", "Coordinates of k are in the reciprocal axes of the conventional cell.", "The remaining notes are on the crystal's structure and ground state.", "The ground state's two gaps alone don't show whether spin–orbit coupling has inverted the bands.", "Where empty 5f levels set the gap, that in r²SCAN can be far narrower than a hybrid functional's, and we haven't tested it against measurement.", "With spin–orbit coupling a gap in r²SCAN is usually too narrow, unless the bands are inverted, so it needn't be nearer the real one than the gap without."], "structure": {"cell": {"a": 5.979, "c": 18.497}, "sites": [["Cs", "6c", 0, 0, 0.2161], ["Li", "6c", 0, 0, 0.394], ["Pu", "3a", 0, 0, 0], ["O", "18h", 0.1531, 0.8469, 0.0626]], "relaxed_in": "r²SCAN", "starting_structure": "a calculated one from the Alexandria database"}, "values": {"r²SCAN_gap_without_the_coupling_eV": 0.68, "r²SCAN_gap_with_the_coupling_eV": 0.36, "valence_top_at": "zone-boundary point k = (0.5, 0, 0.5)", "conduction_bottom_at": "zone-boundary point k = (0.5, 0, 0.5)", "valence_spin_splitting_meV": 0, "valence_spin_splitting_coefficient_α_eV_Å": 0, "conduction_spin_splitting_meV": 0, "conduction_spin_splitting_coefficient_α_eV_Å": 0}, "ground_state": {"method": "r²SCAN", "program": "dft", "energy_above_hull_meV_per_atom": 107, "magnetic_order": "none"}, "notes_on_the_results": {"notes": ["Without the coupling, neither edge is a threefold level that lies clear of the other bands, so no split-off energy is given."]}, "run_times": {"this_property": ["r²SCAN+SOC single point with band energies (11 atoms, 108 k-points, with a search for the band edges over many further k-points): 82 s on 16 vCPUs (Intel Xeon)."]}}